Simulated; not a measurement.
{"material": "amorphous Hf₇₈La₂₂ oxynitride with 44% N", "nominal_atomic_percent": {"Hf": 30.6, "La": 8.63, "N": 26.74, "O": 34.03}, "how_its_cells_were_made": "The learned potential PET-MAD-S 1.6 cooled 6 melts of about 100 atoms (starting temperature 4100 to 4500 K) at 91 to 99 K/ps, with its pressure corrected to DFT's, to 45% of their starting temperature, and then to 300 K in a few ps. VASP, in r²SCAN+rVV10 without spin, then relaxed each glass's atoms and volume at 0 K. Springs kept the hot anions from pairing. So fast a quench leaves more disorder than a real glass has, and the composition may really crystallise or unmix.", "cell": "Number 6 of 6. One cell's values scatter about the glass's.", "atoms_in_the_cell": {"Hf": 31, "La": 9, "N": 27, "O": 35}, "structure": {"method": "A learned potential's quench, last relaxed in r²SCAN+rVV10 by our DFT code.", "cubic_cell_side_angstrom": 11.276, "positions_angstrom": {"Hf": [[1.74, 2.66, 8.1], [4.74, 9.39, 4.12], [6.82, 2.65, 10.66], [11.1, 2.96, 10.66], [5.67, 9.78, 10.46], [1.57, 9.47, 4.01], [9.48, 9.91, 3.67], [7.19, 8.16, 1.28], [11.0, 1.22, 5.48], [9.1, 1.71, 8.51], [8.72, 9.02, 9.63], [7.02, 4.45, 2.91], [0.94, 5.49, 1.15], [6.82, 4.11, 7.99], [2.92, 1.01, 11.13], [5.72, 6.62, 9.81], [3.68, 5.46, 7.65], [0.48, 0.58, 2.08], [10.51, 8.51, 6.44], [10.76, 3.84, 3.47], [2.86, 3.48, 2.61], [10.51, 4.69, 6.73], [3.11, 0.81, 5.2], [2.94, 9.01, 0.5], [4.69, 1.43, 8.59], [3.82, 4.05, 10.47], [8.84, 0.43, 0.09], [11.0, 8.33, 1.14], [5.12, 3.94, 4.88], [9.16, 6.66, 3.46], [8.47, 1.73, 2.88]], "La": [[7.09, 7.45, 6.4], [5.23, 1.36, 2.14], [1.64, 6.01, 5.28], [4.34, 6.57, 2.11], [0.51, 10.74, 9.42], [3.73, 9.4, 7.63], [6.84, 0.95, 5.77], [1.17, 7.08, 9.17], [8.91, 5.3, 0.18]], "N": [[2.39, 1.72, 1.73], [8.9, 3.78, 2.53], [9.01, 8.23, 4.82], [1.45, 4.81, 3.19], [0.15, 9.79, 2.56], [3.16, 8.62, 2.98], [9.26, 11.12, 9.31], [7.48, 6.25, 2.01], [10.51, 8.67, 10.46], [6.74, 2.44, 3.87], [3.75, 5.94, 9.69], [9.01, 2.67, 10.49], [10.58, 1.69, 3.53], [5.13, 8.0, 0.29], [5.84, 5.88, 7.79], [1.57, 4.64, 7.42], [11.11, 2.26, 8.61], [10.51, 6.42, 1.89], [4.74, 2.11, 10.84], [6.87, 2.05, 8.71], [7.53, 9.96, 11.21], [1.6, 7.44, 0.68], [7.33, 1.5, 1.11], [2.73, 0.81, 9.04], [10.11, 5.4, 4.81], [4.91, 4.19, 2.68], [6.36, 4.6, 10.29]], "O": [[0.62, 9.19, 7.76], [11.25, 5.13, 10.56], [4.85, 0.08, 4.04], [7.8, 7.24, 10.63], [3.93, 3.44, 8.38], [1.56, 0.3, 3.95], [8.83, 8.49, 7.68], [1.61, 1.34, 6.45], [4.32, 10.77, 0.45], [3.01, 10.01, 5.43], [2.79, 8.96, 9.8], [9.2, 1.38, 6.46], [2.0, 3.03, 10.28], [0.68, 8.03, 5.0], [6.05, 8.45, 8.91], [1.69, 10.6, 0.42], [9.53, 0.06, 1.89], [2.82, 7.24, 7.29], [8.76, 4.27, 7.66], [3.55, 2.64, 4.42], [5.33, 10.86, 8.86], [8.05, 11.24, 4.06], [11.1, 1.05, 0.11], [6.06, 8.54, 2.93], [10.7, 10.39, 5.33], [4.5, 0.86, 6.65], [9.0, 8.6, 2.12], [6.72, 5.36, 4.65], [0.05, 3.57, 1.35], [11.26, 3.24, 5.52], [2.98, 4.76, 0.93], [6.03, 3.15, 6.45], [5.44, 8.89, 5.9], [3.92, 5.34, 5.54], [10.91, 6.63, 7.2]]}}, "density": {"method": "The volume that VASP's r²SCAN+rVV10 gave after the learned potential's quench.", "known_error": "It was 4% from the measured density (root mean square) in 45 oxide glasses and dense films.", "g_per_cm3": 8.94}, "thermal_conductivity": {"method": "Calculated by the harmonic theory of Allen and Feldman, in r²SCAN+rVV10 without spin, by our plane-wave PAW DFT code. That relaxed the cell's atoms again at its volume, to 0.003 eV/Å, and found its force constants by perturbation theory, at 500 eV and Γ. They were interpolated to 4×4×4 wavevectors, with the long-ranged forces of the Born charges. A mode's diffusivity sums its couplings to the others by the heat flux, and we gave that sum's delta function a Gaussian's standard deviation of 0.97 meV, which is four spacings of the lower half of the modes. The modes have Bose–Einstein statistics, and the structure is frozen at every temperature. Anharmonicity, the long free paths of sound waves, any electrons' heat and a film's interfaces are left out.", "known_error": "It usually reads low, and it failed its check on films. For about 55 bulk oxide glasses at room temperature, it gave a median 0.8 of the measured value, and 0.65 to 1.1 for eight in ten. About a quarter of those were measured as diffusivities, which we multiplied by our own heat capacities. For 19 oxide and nitride films the median was 0.8 too, but that range was 0.5 to 1.6, and it predicted the changes between one laboratory's films no better than assuming none. In–Zn and In–Ga–Zn oxides read 0.45 to 0.75, and no oxide of Hf or Zr could be checked. Other temperatures are nearly unchecked, and the cold values can be much lower still, as Si₃N₄'s was at 100 K.", "at_300_k_w_per_m_k": 0.779, "along_x_y_and_z_at_300_k_w_per_m_k": [0.772, 0.767, 0.799], "by_temperature_w_per_m_k": {"100 K": 0.418, "150 K": 0.553, "200 K": 0.653, "250 K": 0.727, "300 K": 0.779, "400 K": 0.845, "500 K": 0.882, "600 K": 0.904}}, "dielectric_response": {"method": "Perturbation theory in r²SCAN+rVV10 by our DFT code, on a shifted 2×2×2 mesh, with the ions' part from the harmonic modes at Γ. One soft mode can dominate that part in a cell.", "known_error": "These weren't themselves checked against measurements. In 356 oxide cells both constants were a median 2% above those of a method in VASP, whose static constant erred by about 25% against measured oxides. That one was 1.6 to 1.8 times too high for five of nine films with much La or Zr, and only 0.4 to 0.6 of the four highest measured constants, those of Nb₂O₅, SrTa₂O₆, LaLuO₃ and a bismuth borate.", "electronic_dielectric_constant": 5.65, "static_dielectric_constant": 26.1, "mean_born_charges_e": {"Hf": 4.75, "La": 4.24, "N": -3.29, "O": -2.76}}, "run_times": ["r²SCAN+rVV10 relaxation, perturbation theory with a field and Allen–Feldman sums in our DFT code (102 atoms): 1,008 s on 16 vCPUs (AMD EPYC)."]}